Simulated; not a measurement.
{"formula": "CsH2PO3", "space_group": "P2_1/c", "property": "orbital make-up of the electronic states", "method": {"name": "r²SCAN, with Löwdin's projections of the states", "program": "our DFT code", "known_error": "In our tests on 61 crystals, our DFT code and VASP agreed within 0.05 eV on a centre and 1 point on a share nine times in ten, but another choice of orbitals often changes a share by 10 to 60% of itself, and typically moves a centre by 0.1 eV, or by 0.3 for an early metal's d and 0.7 for a metal's p."}, "notes": ["Our DFT code projects the states on free atoms' orbitals, made orthogonal by Löwdin's method, and our own script averages over energy, so counts and shares are approximate.", "A shell's centre is the mean energy of the middle 80% of its filled states, over all its element's atoms, and its marks are the means around their 10% and 90% points. Its count includes its share of the bonds, so a formally empty shell has one too.", "What a shell has below the lowest energy that is counted, as in the 2s bands of N, O and F, is left out, so its count can be short.", "Energies are from the valence-band top, and states are counted down to −12 eV, or −17 for Cs 5p. A shell may have gaps between its marks, so its centre is a mean and needn't be a level. Weight in a distant band can pull a mark far out, and the centre too.", "The shares of the highest filled and the lowest empty state are means over any states that are degenerate with them. Those within 0.3 eV can differ, since a flatter band nearby can outweigh that state.", "The empty d shell of Cs isn't projected on, so the other atoms' shares take in part of that weight.", "These states are calculated without spin–orbit coupling, which would split Cs 5p.", "The remaining notes are on the crystal's structure and ground state.", "The gap in r²SCAN is typically 20 to 30% too narrow, by our tests."], "caution": "Some of these results are doubtful; see the notes after them.", "structure": {"cell": {"a": 7.912, "b": 8.973, "c": 13.203, "beta": 104.82}, "sites": [["Cs", "4e", 0.0594, 0.0176, 0.2307], ["Cs", "4e", 0.401, 0.2468, 0.4878], ["H", "4e", 0.1918, 0.5938, 0.0219], ["H", "4e", 0.2305, 0.148, 0.6839], ["H", "4e", 0.2659, 0.6033, 0.5562], ["H", "4e", 0.3703, 0.6272, 0.2473], ["P", "4e", 0.0718, 0.7131, 0.0067], ["P", "4e", 0.4659, 0.0065, 0.7515], ["O", "4e", 0.0048, 0.7297, 0.1023], ["O", "4e", 0.0587, 0.1905, 0.5973], ["O", "4e", 0.1874, 0.6469, 0.491], ["O", "4e", 0.323, 0.1325, 0.7506], ["O", "4e", 0.4078, 0.5143, 0.6416], ["O", "4e", 0.4623, 0.5148, 0.8428]], "relaxed_in": "r²SCAN", "starting_structure": "a measured one from the Crystallography Open Database"}, "values": {"filled_shells": {"Cs 5p": {"electrons_per_atom": 6.0, "centre_eV": -5.5, "lower_mark_eV": -5.9, "upper_mark_eV": -4.6}, "H 1s": {"electrons_per_atom": 0.7, "centre_eV": -4.32, "lower_mark_eV": -8.6, "upper_mark_eV": -0.3}, "P 3p": {"electrons_per_atom": 1.5, "centre_eV": -4.76, "lower_mark_eV": -7.2, "upper_mark_eV": -2.2}, "O 2p": {"electrons_per_atom": 5.1, "centre_eV": -2.04, "lower_mark_eV": -6.3, "upper_mark_eV": -0.2}}, "shares_within_0.3_eV_of_the_valence_band_top_percent": {"O 2p": 91, "H 1s": 4, "P 3p": 1, "the rest": 4}, "shares_within_0.3_eV_of_the_conduction_band_bottom_percent": {"H 1s": 6, "P 3p": 6, "O 2p": 6, "the rest": 82}, "shares_of_the_highest_filled_state_percent": {"O 2p": 91, "H 1s": 4, "P 3p": 1, "the rest": 4}, "shares_of_the_lowest_empty_state_percent": {"P 3p": 6, "O 2p": 6, "H 1s": 5, "the rest": 84}}, "ground_state": {"method": "r²SCAN", "program": "our DFT code", "energy_above_hull_meV_per_atom": 8, "magnetic_order": "none"}, "notes_on_the_results": {"notes": ["The highest energy at which Cs 5p holds most of the states is −5.13 eV, and the next band begins 0.75 eV above that.", "The rest of the states lies in shells that aren't named, such as most elements' outer s, or in no orbital, as between the atoms. At the conduction-band bottom it is so large that the named shells are a poor description. Most metals' empty p shells aren't projected on, so their neighbours' counts and shares take in part of that weight."]}, "run_times": {"this_property": ["Our DFT code, r²SCAN single point with density of states (56 atoms, 36 k-points, 280-point k-mesh for the density of states): 2.9 min on 16 vCPUs (AMD EPYC)."]}}